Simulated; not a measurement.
{"formula": "AlP", "space_group": "P4_2/mnm", "property": "orbital make-up of the electronic states", "method": {"name": "r²SCAN, with Löwdin's projections of the states", "program": "our DFT code", "known_error": "In our tests on 61 crystals, our DFT code and VASP agreed within 0.05 eV on a centre and 1 point on a share nine times in ten, but another choice of orbitals often changes a share by 10 to 60% of itself, and typically moves a centre by 0.1 eV, or by 0.3 for an early metal's d and 0.7 for a metal's p."}, "notes": ["Our DFT code projects the states on free atoms' orbitals, made orthogonal by Löwdin's method, and our own script averages over energy, so counts and shares are approximate.", "A shell's centre is the mean energy of the middle 80% of its filled states, over all its element's atoms, and its marks are the means around their 10% and 90% points. Its count includes its share of the bonds, so a formally empty shell has one too.", "Energies are from the valence-band top, and states are counted down to −17 eV. A shell may have gaps between its marks, so its centre is a mean and needn't be a level. Weight in a distant band can pull a mark far out, and the centre too.", "The shares of the highest filled and the lowest empty state are means over any states that are degenerate with them. Those within 0.3 eV can differ, since a flatter band nearby can outweigh that state.", "The remaining notes are on the crystal's structure and ground state.", "The gap in r²SCAN is typically 20 to 30% too narrow, by our tests."], "caution": "Some of these results are doubtful; see the notes after them.", "values": {"filled_shells": {"Al 3p": {"electrons_per_atom": 1.7, "centre_eV": null, "lower_mark_eV": null, "upper_mark_eV": -1.2}, "P 3p": {"electrons_per_atom": 4.0, "centre_eV": -2.5, "lower_mark_eV": -5.2, "upper_mark_eV": -0.8}}, "shares_within_0.3_eV_of_the_valence_band_top_percent": {"P 3p": 88, "Al 3p": 9, "the rest": 3}, "shares_within_0.3_eV_of_the_conduction_band_bottom_percent": {"Al 3p": 39, "P 3p": 7, "the rest": 53}, "shares_of_the_highest_filled_state_percent": {"P 3p": 91, "Al 3p": 7, "the rest": 3}, "shares_of_the_lowest_empty_state_percent": {"Al 3p": 36, "P 3p": 2, "the rest": 62}}, "structure": {"cell": {"a": 6.643, "c": 3.898}, "sites": [["Al", "4f", 0.1721, 0.1721, 0], ["P", "4g", 0.1872, 0.8128, 0]], "relaxed_in": "r²SCAN", "starting_structure": "a calculated one from the Alexandria database"}, "ground_state": {"method": "r²SCAN", "program": "our DFT code", "energy_above_hull_meV_per_atom": 72, "magnetic_order": "none"}, "notes_on_the_results": {"notes": ["Part of Al 3p lies far down, among the s bands, which pull its lower mark down to −10.6 eV, and can pull its centre too, which comes out at −4.57 eV, so neither is given as a value.", "The rest of the states lies in shells that aren't named, such as most elements' outer s, or in no orbital, as between the atoms. At the conduction-band bottom it is so large that the named shells are a poor description.", "The remaining notes are on the crystal's structure and ground state.", "The crystal lies 72 meV per atom above another structure of this formula, a measured one (COD 9008831) in space group F-43m."]}, "run_times": {"this_property": ["Our DFT code, r²SCAN single point with density of states (8 atoms, 112 k-points, 1,134-point k-mesh for the density of states): 6 s on 16 vCPUs (AMD EPYC)."]}}